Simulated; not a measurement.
{"formula": "AlMo4Te4Se4", "space_group": "F-43m", "property": "orbital make-up of the electronic states", "method": {"name": "r²SCAN, with Löwdin's projections of the states", "program": "our DFT code", "known_error": "In our tests on 61 crystals, our DFT code and VASP agreed within 0.05 eV on a centre and 1 point on a share nine times in ten, but another choice of orbitals often changes a share by 10 to 60% of itself, and typically moves a centre by 0.1 eV, or by 0.3 for an early metal's d and 0.7 for a metal's p."}, "notes": ["Our DFT code projects the states on free atoms' orbitals, made orthogonal by Löwdin's method, and our own script averages over energy, so counts and shares are approximate.", "A shell's centre is the mean energy of the middle 80% of its filled states, over all its element's atoms, and its marks are the means around their 10% and 90% points. Its count includes its share of the bonds, so a formally empty shell has one too.", "Energies are from the valence-band top, and states are counted down to −17 eV. A shell may have gaps between its marks, so its centre is a mean and needn't be a level. Weight in a distant band can pull a mark far out, and the centre too.", "The shares of the highest filled and the lowest empty state are means over any states that are degenerate with them. Those within 0.3 eV can differ, since a flatter band nearby can outweigh that state.", "The rest of the states lies in shells that aren't named, such as most elements' outer s, or in no orbital, as between the atoms. Most metals' empty p shells aren't projected on, so their neighbours' counts and shares take in part of that weight.", "These states are calculated without spin–orbit coupling, which would split Se 4p and Te 5p.", "The remaining notes are on the crystal's structure and ground state.", "r²SCAN can choose the wrong magnetic order, or give one to a crystal that really has none."], "caution": "The crystal's structure or ground state is in some doubt; see the notes after the results.", "values": {"filled_shells": {"Al 3p": {"electrons_per_atom": 1.9, "centre_eV": null, "lower_mark_eV": null, "upper_mark_eV": -1.0}, "Mo 4d": {"electrons_per_atom": 5.2, "centre_eV": -2.28, "lower_mark_eV": -5.9, "upper_mark_eV": -0.2}, "Te 5s": {"electrons_per_atom": 1.7, "centre_eV": -11.31, "lower_mark_eV": -12.3, "upper_mark_eV": -8.2}, "Te 5p": {"electrons_per_atom": 4.3, "centre_eV": -2.82, "lower_mark_eV": -5.4, "upper_mark_eV": -1.0}, "Se 4p": {"electrons_per_atom": 4.2, "centre_eV": -3.45, "lower_mark_eV": -5.0, "upper_mark_eV": -1.5}}, "shares_within_0.3_eV_of_the_valence_band_top_percent": {"Mo 4d": 78, "Se 4p": 10, "Te 5p": 7, "Al 3p": 1, "the rest": 4}, "shares_within_0.3_eV_of_the_conduction_band_bottom_percent": {"Mo 4d": 82, "Se 4p": 9, "Te 5p": 4, "Al 3p": 1, "the rest": 4}, "shares_of_the_highest_filled_state_percent": {"Mo 4d": 68, "Te 5p": 16, "Se 4p": 8, "Al 3p": 3, "Te 5s": 1, "the rest": 4}, "shares_of_the_lowest_empty_state_percent": {"Mo 4d": 83, "Se 4p": 10, "Al 3p": 2, "Te 5p": 2, "the rest": 3}, "other_spins_edge_below_the_valence_band_top_eV": 0.0, "other_spins_edge_above_the_conduction_band_bottom_eV": 0.82, "top_and_bottom_have_opposite_spins": false}, "structure": {"cell": {"a": 10.758}, "sites": [["Al", "4a", 0, 0, 0], ["Mo", "16e", 0.4051, 0.4051, 0.4051], ["Te", "16e", 0.137, 0.137, 0.137], ["Se", "16e", 0.6301, 0.6301, 0.6301]], "relaxed_in": "r²SCAN", "starting_structure": "a calculated one, made by putting other elements into a structure from the Materials Project or the Crystallography Open Database and relaxing it with the learned potential PET-OMat"}, "ground_state": {"method": "r²SCAN", "program": "our DFT code", "energy_above_hull_meV_per_atom": 6, "magnetic_order": "ferromagnetic", "kind_of_order_is_decided_in_this_method": false}, "notes_on_the_results": {"notes": ["Part of Al 3p lies far down, among the s bands, which pull its lower mark down to −11.4 eV, and can pull its centre too, which comes out at −5.27 eV, so neither is given as a value.", "The remaining notes are on the crystal's structure and ground state.", "The magnetic order is undecided, since the lowest states are too close to rank with confidence.", "A distortion to a lower symmetry strains the crystal by up to 0.9% and shifts atoms by up to 0.05 Å, which is averaged out in the structure that is given.", "In r²SCAN, a gap as narrow as this crystal's is often half the real one, or less."]}, "run_times": {"this_property": ["Our DFT code, r²SCAN single point with density of states (13 atoms, 5×5×5 k-mesh, 9×9×9 k-mesh for the density of states, spin-polarised): 2.6 min on 16 vCPUs (AMD EPYC)."]}}